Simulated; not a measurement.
{"series": "added X (1.9 per nm², or 1 for each (1×1) cell of the unreconstructed face), on bare 4H-SiC(11-20)", "what_changes": "the halogen X", "about": "These values are gathered from the members' own records, and the series may have further members that aren't given here. A pair of members is compared in the methods that have both. The methods disagree on it if two put it in opposite orders, each by more than any stated margin, and it's otherwise too close to tell if one is within that margin. Signs are counted likewise. A percentage is null where the mean size is within the margin. Agreement between methods doesn't show that they're right.", "quantities": [{"quantity": "the mean energy of 1/2 X₂(g) → X(surface), in eV", "methods_and_checks": ["r²SCAN+rVV10, on the lowest structures that a search on learned potentials and DFT's relaxations found. A mean or a change counts from the starting surface. RPBE, rev-vdW-DF2 and HSE06 are single points on the r²SCAN+rVV10 structures and lattice, and of those only rev-vdW-DF2 has dispersion. The cell keeps the untreated lattice, so a modified layer can be strained. Energies have no zero-point, thermal or spin–orbit terms, and none is a barrier. Against measurements, r²SCAN+rVV10 overbound atoms on metals by a mean 12% of their bonds (28% for halogens), where RPBE erred by 5%, and its shifts of levels were off by 38%. Both missed our marks. No binding energy was checked on a semiconductor."], "members": [{"member": "F", "note": "The added atoms lie on the surface, and break none of its back bonds.", "r²SCAN+rVV10": -4.78, "RPBE": -4.13, "rev-vdW-DF2": -4.4, "HSE06": -4.53}, {"member": "Cl", "note": "The added atoms lie on the surface, and break none of its back bonds.", "r²SCAN+rVV10": -2.47, "RPBE": -1.84, "rev-vdW-DF2": -2.17, "HSE06": -2.13}, {"member": "Br", "note": "The added atoms lie on the surface, and break none of its back bonds.", "r²SCAN+rVV10": -1.95, "RPBE": -1.37, "rev-vdW-DF2": -1.83, "HSE06": -1.69}, {"member": "I", "note": "The added atoms lie on the surface, and break none of its back bonds.", "r²SCAN+rVV10": -1.58, "RPBE": -0.97, "rev-vdW-DF2": -1.5, "HSE06": -1.29}], "agreement": {"margin": 0.03, "all methods": {"on_each_member's_sign": {"agree": 4, "disagree": 0}, "on_each_pair's_order": {"agree": 6, "disagree": 0}}, "RPBE against r²SCAN+rVV10": {"on_each_member's_sign": {"agree": 4, "disagree": 0}, "on_each_pair's_order": {"agree": 6, "disagree": 0}, "mean_difference": 0.618, "mean_absolute_difference_as_percent_of_the_mean_size": 22.9, "mean_absolute_difference_in_changes_between_members_as_percent_of_their_mean_size": 2.3}, "rev-vdW-DF2 against r²SCAN+rVV10": {"on_each_member's_sign": {"agree": 4, "disagree": 0}, "on_each_pair's_order": {"agree": 6, "disagree": 0}, "mean_difference": 0.22, "mean_absolute_difference_as_percent_of_the_mean_size": 8.2, "mean_absolute_difference_in_changes_between_members_as_percent_of_their_mean_size": 10.7}, "HSE06 against r²SCAN+rVV10": {"on_each_member's_sign": {"agree": 4, "disagree": 0}, "on_each_pair's_order": {"agree": 6, "disagree": 0}, "mean_difference": 0.285, "mean_absolute_difference_as_percent_of_the_mean_size": 10.6, "mean_absolute_difference_in_changes_between_members_as_percent_of_their_mean_size": 3.0}}}, {"quantity": "the rise of the vacuum level over the slab's inside, in eV", "methods_and_checks": ["r²SCAN+rVV10, on the lowest structures that a search on learned potentials and DFT's relaxations found. A mean or a change counts from the starting surface. RPBE, rev-vdW-DF2 and HSE06 are single points on the r²SCAN+rVV10 structures and lattice, and of those only rev-vdW-DF2 has dispersion. The cell keeps the untreated lattice, so a modified layer can be strained. Energies have no zero-point, thermal or spin–orbit terms, and none is a barrier. Against measurements, r²SCAN+rVV10 overbound atoms on metals by a mean 12% of their bonds (28% for halogens), where RPBE erred by 5%, and its shifts of levels were off by 38%. Both missed our marks. No binding energy was checked on a semiconductor."], "members": [{"member": "F", "r²SCAN+rVV10": 0.28, "RPBE": 0.35, "rev-vdW-DF2": 0.35, "HSE06": 0.28}, {"member": "Cl", "r²SCAN+rVV10": 0.25, "RPBE": 0.31, "rev-vdW-DF2": 0.29, "HSE06": 0.26}, {"member": "Br", "r²SCAN+rVV10": 0.04, "RPBE": 0.04, "rev-vdW-DF2": 0.01, "HSE06": 0.07}, {"member": "I", "r²SCAN+rVV10": -0.15, "RPBE": -0.15, "rev-vdW-DF2": -0.19, "HSE06": -0.12}], "agreement": {"margin": 0.03, "all methods": {"on_each_member's_sign": {"agree": 3, "disagree": 0, "too_close_to_tell": 1}, "on_each_pair's_order": {"agree": 5, "disagree": 0, "too_close_to_tell": 1}}, "RPBE against r²SCAN+rVV10": {"on_each_member's_sign": {"agree": 4, "disagree": 0}, "on_each_pair's_order": {"agree": 5, "disagree": 0, "too_close_to_tell": 1}, "mean_difference": 0.0325, "mean_absolute_difference_as_percent_of_the_mean_size": 18.1, "mean_absolute_difference_in_changes_between_members_as_percent_of_their_mean_size": 18.0}, "rev-vdW-DF2 against r²SCAN+rVV10": {"on_each_member's_sign": {"agree": 3, "disagree": 0, "too_close_to_tell": 1}, "on_each_pair's_order": {"agree": 5, "disagree": 0, "too_close_to_tell": 1}, "mean_difference": 0.01, "mean_absolute_difference_as_percent_of_the_mean_size": 25.0, "mean_absolute_difference_in_changes_between_members_as_percent_of_their_mean_size": 26.7}, "HSE06 against r²SCAN+rVV10": {"on_each_member's_sign": {"agree": 4, "disagree": 0}, "on_each_pair's_order": {"agree": 5, "disagree": 0, "too_close_to_tell": 1}, "mean_difference": 0.0175, "mean_absolute_difference_as_percent_of_the_mean_size": 9.7, "mean_absolute_difference_in_changes_between_members_as_percent_of_their_mean_size": 7.3}}}, {"quantity": "the energy to take off SiX(g), in eV", "methods_and_checks": ["r²SCAN+rVV10. Each value is one local removal from the lowest structure that a search found, with ligands from within 5 Å. What stays behind was only relaxed, so a value is an upper bound, and can jump by several eV between members with the atom that was within reach and how well its hole heals. All the methods share those structures, so their agreement doesn't make such a jump a trend in etching. None has been checked against a measurement. RPBE, rev-vdW-DF2 and HSE06 are single points on the r²SCAN+rVV10 structures and lattice, and of those only rev-vdW-DF2 has dispersion. The cell keeps the untreated lattice, so a modified layer can be strained. Energies have no zero-point, thermal or spin–orbit terms, and none is a barrier."], "members": [{"member": "F", "note": "Bonds cut: 3 C–Si. It had 1 of its 1 ligand already.", "r²SCAN+rVV10": 6.27, "RPBE": 4.68, "rev-vdW-DF2": 5.31, "HSE06": 5.81}, {"member": "Cl", "note": "Bonds cut: 3 C–Si and 1 Si–Cl. It had none of its 1 ligand, and took 1 from other atoms.", "r²SCAN+rVV10": 5.55, "RPBE": 3.78, "rev-vdW-DF2": 4.68, "HSE06": 5.0}, {"member": "Br", "note": "Bonds cut: 3 C–Si and 1 C–Br. It had none of its 1 ligand, and took 1 from other atoms.", "r²SCAN+rVV10": 5.32, "RPBE": 3.66, "rev-vdW-DF2": 4.79, "HSE06": 4.94}, {"member": "I", "note": "Bonds cut: 3 C–Si and 1 C–I. It had none of its 1 ligand, and took 1 from other atoms.", "r²SCAN+rVV10": 5.57, "RPBE": 3.82, "rev-vdW-DF2": 5.02, "HSE06": 5.14}], "agreement": {"margin": 0.03, "all methods": {"on_each_member's_sign": {"agree": 4, "disagree": 0}, "on_each_pair's_order": {"agree": 4, "disagree": 1, "too_close_to_tell": 1}}, "RPBE against r²SCAN+rVV10": {"on_each_member's_sign": {"agree": 4, "disagree": 0}, "on_each_pair's_order": {"agree": 5, "disagree": 0, "too_close_to_tell": 1}, "mean_difference": -1.69, "mean_absolute_difference_as_percent_of_the_mean_size": 29.8, "mean_absolute_difference_in_changes_between_members_as_percent_of_their_mean_size": 22.0}, "rev-vdW-DF2 against r²SCAN+rVV10": {"on_each_member's_sign": {"agree": 4, "disagree": 0}, "on_each_pair's_order": {"agree": 4, "disagree": 1, "too_close_to_tell": 1}, "mean_difference": -0.728, "mean_absolute_difference_as_percent_of_the_mean_size": 12.8, "mean_absolute_difference_in_changes_between_members_as_percent_of_their_mean_size": 56.1}, "HSE06 against r²SCAN+rVV10": {"on_each_member's_sign": {"agree": 4, "disagree": 0}, "on_each_pair's_order": {"agree": 5, "disagree": 0, "too_close_to_tell": 1}, "mean_difference": -0.455, "mean_absolute_difference_as_percent_of_the_mean_size": 8.0, "mean_absolute_difference_in_changes_between_members_as_percent_of_their_mean_size": 18.8}}}]}